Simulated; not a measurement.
{"formula": "Sr2Ni4InAs3", "space_group": "P-4m2", "property": "electric field gradients and quadrupole couplings", "method": {"name": "r²SCAN", "program": "our DFT code", "known_error": "In our tests on 74 crystals, 83 quadrupole couplings of various elements lay typically 10% from the measured ones, and within 25% four times in five, though small ones can be far off."}, "notes": ["The gradients are for atoms at rest. Vzz is the tensor's principal value of largest size. A coupling is the size of eQVzz/h, for the isotope's tabulated quadrupole moment Q (Stone, IAEA, INDC(NDS)-0833, 2021). A site's number counts its element's sites in the structure's order.", "Spin–orbit coupling is left out, which can move the gradients at and beside In. In our tests it moved some heavy elements' by next to nothing, and Bi's in Bi₂Se₃ by over half."], "caution": "Some of these results are doubtful; see the notes after them.", "structure": {"cell": {"a": 4.226, "c": 9.999}, "sites": [["Sr", "2g", 0, 0.5, 0.2382], ["Ni", "1a", 0, 0, 0], ["Ni", "1b", 0.5, 0.5, 0], ["Ni", "2g", 0, 0.5, 0.6394], ["In", "1c", 0.5, 0.5, 0.5], ["As", "1d", 0, 0, 0.5], ["As", "2g", 0, 0.5, 0.8789]], "relaxed_in": "r²SCAN", "starting_structure": "a calculated one from the Alexandria database"}, "values": {"sites": {"Sr": {"Vzz_1e21_V_per_m2": -2.46, "asymmetry": 0.82, "isotope": "87Sr", "quadrupole_coupling_size_MHz": 18.1, "highest_NQR_line_MHz": 2.85}, "Ni1": {"Vzz_1e21_V_per_m2": 1.05, "asymmetry": 0.0, "isotope": "61Ni", "quadrupole_coupling_size_MHz": 4.1, "highest_NQR_line_MHz": 2.05}, "Ni2": {"Vzz_1e21_V_per_m2": 0.56, "asymmetry": 0.0, "isotope": "61Ni", "quadrupole_coupling_size_MHz": 2.21, "highest_NQR_line_MHz": 1.1}, "Ni3": {"Vzz_1e21_V_per_m2": 3.05, "asymmetry": 0.82, "isotope": "61Ni", "quadrupole_coupling_size_MHz": 12.0, "highest_NQR_line_MHz": 6.62}, "In": {"Vzz_1e21_V_per_m2": -14.1, "asymmetry": 0.0, "isotope": "115In", "quadrupole_coupling_size_MHz": 262, "highest_NQR_line_MHz": 43.7}, "As1": {"Vzz_1e21_V_per_m2": -9.37, "asymmetry": 0.0, "Vzz_axis": "along c", "isotope": "75As", "quadrupole_coupling_size_MHz": 70.4, "highest_NQR_line_MHz": 35.2}, "As2": {"Vzz_1e21_V_per_m2": 1.2, "asymmetry": 0.93, "Vzz_axis": "along c (towards a neighbouring Ni)", "isotope": "75As", "quadrupole_coupling_size_MHz": 8.99, "highest_NQR_line_MHz": 5.11}}}, "ground_state": {"method": "r²SCAN", "program": "our DFT code", "energy_above_hull_meV_per_atom": 98, "magnetic_order": "none"}, "repeats": [{"of": "a calculation of field gradients", "report": ["Electric field gradients at As, by VASP in r²SCAN, for the crystal at rest. Vzz is the tensor's principal value of largest size, in 10²¹ V/m², and η its asymmetry. C_Q is the size of eQVzz/h, for ⁷⁵As, which has spin 3/2 and Q = +311 mb. Every atom is held where it was in our DFT code's calculation of the field gradients.", "As1: Vzz = −8.84 along c and η = 0, so ⁷⁵As has C_Q = 66.5 MHz and its NQR line at 33.2 MHz.", "As2: Vzz = +1.14 along c (towards a neighbouring Ni) and η = 0.95, so ⁷⁵As has C_Q = 8.56 MHz and its NQR line at 4.89 MHz.", "Of these sites As1 counts, since its gradient is the largest.", "Vzz at other sites: Sr −2.60 (with η = 0.80, so of unsure sign), Ni1 +0.65, Ni2 +0.22, Ni3 +2.55 (with η = 0.99, so of unsure sign), In −13.4.", "Spin–orbit coupling is left out, which can move the gradients at and beside In.", "In our tests in r²SCAN, gradients of over 10²¹ V/m² differed between the two codes by 2.5% in the median, and by 14% or more at one site in ten.", "The number of sites follows from the structure, which the repeat holds, so it isn't checked."]}], "notes_on_the_results": {"notes": ["By Löwdin's projections, As1's p orbital along the axis of Vzz holds 1.34 electrons, and the two across it 1.16 each on average; As2's p orbital along the axis of Vzz holds 1.27 electrons, and the two across it 1.30 each on average. These counts move charge from anions to cations, so they compare only between sites with like neighbours, and to about 0.03 electron. In our tests an imbalance of under 0.2 electron followed the gradient poorly.", "The gradient at Ni1, Ni2 and Ni3 is less sure than the known error says. In our repeats of gradients over 0.3 × 10²¹ V/m² that passed our other checks, our DFT code's and VASP's sizes differed by over a quarter at 17 of 48 sites of Ni and 12 of 44 of Ir, against 4% of all others.", "At Sr, Ni1, Ni2, Ni3 and In, a coarser mesh of k-points may change the gradient by up to a quarter, or by 0.04 × 10²¹ V/m² where it is small.", "Where the asymmetry is near 1, Vzz's sign and axis say little."]}, "run_times": {"this_property": ["Our DFT code, r²SCAN single point with electric field gradients (10 atoms, 2,250 k-points): 37 s on 16 vCPUs (Intel Xeon).", "Our DFT code, r²SCAN single point with electric field gradients (10 atoms, 1,024 k-points): 40 s on 4 vCPUs (AMD EPYC).", "Our DFT code, r²SCAN single point (10 atoms, 486 k-points): 33 s on 4 vCPUs (AMD EPYC).", "Together these used 15 vCPU-minutes."]}}